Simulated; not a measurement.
{"formula": "LiRuF5", "space_group": "C2/c", "property": "magnetic ground state among collinear orders", "method": {"name": "r²SCAN", "program": "dft", "known_error": "On insulators without a U in our tests, it told rightly whether a magnet has a net moment or is an antiferromagnet in 124 of 135, missed measured ordered moments by 0.4 μB on average, and gave an order to 9 of 22 that really have none. Its competing phases and elements may have used any of our builds. Put on one zero, their energies agreed within 0.13 meV per atom in nine of ten, but about one magnetic run in fifty ended in another state."}, "notes": ["The moments are spins alone, and a site's is that within a sphere whose radius is about 0.4 of its atom's shortest bond. That holds only a third to three quarters of a 4d or 5d ion's spin.", "A label such as F2 counts that element's sites, in the structure's order."], "caution": "Some of these results are doubtful; see the notes after them.", "values": {"magnetic_order": "antiferromagnetic", "kind_of_order_is_decided_in_this_method": true, "net_moment_μB_per_formula_unit": 0.0, "site_moments_μB": {"Ru": [1.14, -1.14], "F2": [0.04, -0.04], "F3": [0.13, -0.13]}, "list_of_orders": [{"order": "the ground state's order (spins opposed in all of the Ru–Ru pairs at 3.73 Å, half at 5.26 Å, none at 6.49 Å, all at 7.40 Å and 2/5 at 7.45 Å)", "energy_meV_per_magnetic_atom": -19.2}, {"order": "spins opposed in all of the Ru–Ru pairs at 3.73 Å, half at 5.26 Å, all at 6.49 Å, all at 7.40 Å and 2/5 at 7.45 Å", "energy_meV_per_magnetic_atom": -19.2}, {"order": "spins opposed in all of the Ru–Ru pairs at 3.73 Å, half at 5.26 Å, none at 6.49 Å, none at 7.40 Å and 2/5 at 7.45 Å", "energy_meV_per_magnetic_atom": -19.2}, {"order": "spins opposed in all of the Ru–Ru pairs at 3.73 Å, half at 5.26 Å, all at 6.49 Å, none at 7.40 Å and 2/5 at 7.45 Å", "energy_meV_per_magnetic_atom": -19.2}, {"order": "parallel spins", "energy_meV_per_magnetic_atom": 0}]}, "structure": {"cell": {"a": 8.319, "b": 6.483, "c": 7.441, "beta": 116.84}, "sites": [["Li", "4e", 0, 0.4691, 0.25], ["Ru", "4a", 0, 0, 0], ["F", "4e", 0, 0.8958, 0.25], ["F", "8f", 0.0331, 0.288, 0.4593], ["F", "8f", 0.2518, 0.4578, 0.8623]], "relaxed_in": "r²SCAN", "starting_structure": "a calculated one from the Alexandria database"}, "ground_state": {"method": "r²SCAN", "program": "dft", "energy_above_hull_meV_per_atom": 22}, "notes_on_the_results": {"notes": ["By their coarse meshes of k-points, the list's energies can be several meV off.", "Spins are opposed in all of the Ru–Ru pairs at 3.72 Å and in half at 5.27 Å. The spins form alternating (001) layers, 3.3 Å apart. The pairs that F bridges at over 140° are Ru–F–Ru at 3.72 Å (140°), all opposed.", "This is the lowest state found from 11 collinear starts. The list's distances and energies, per Ru, are from rougher runs with fewer k-points, on the structure relaxed from parallel spins. With the two compared states relaxed and with the full k-points, this state lies 20 meV per Ru below parallel spins. The list leaves out further states, from −10.0 up.", "Without a U, the gap in r²SCAN of a compound with moments on an open d shell can be several times too narrow.", "The ground state leaves out spin–orbit coupling, which is strong on Ru, and can change or remove the moments, and with them the order and any gap."]}}